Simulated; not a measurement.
{"subject": "a clean grain boundary", "material": "Ru (hcp)", "boundary": "(22-49)[1-100] symmetric tilt boundary", "method": "Plane-wave PAW DFT in our DFT code, at 0 K, without vibrations or spin–orbit coupling. The cell is a periodic bicrystal of 124 atoms, with two equivalent boundaries about 12 Å apart. r²SCAN relaxed its atoms (to 0.01 eV/Å, from a shaken start in place of the program's test for saddles) and its third vector, with the other two held at r²SCAN's bulk lattice. The boundary's energy is the bicrystal's excess over the perfect crystal, on the same k-points in the plane. The work of separation is the energy to part one boundary into two faces in the same repeat, so it has no plastic work and no larger reconstruction. The faces are as the cut leaves them, and may keep part of the boundary. r²SCAN relaxed the faces on a coarser mesh, and their energy is on the bicrystal's. The values in PBEsol and RPBE are single points on r²SCAN's structures, scaled evenly to each method's own bulk volume. The bicrystal's mesh has 54 k-points, a Gaussian smearing of 0.15 eV is extrapolated to none, and the smooth cutoff's middle is 450 eV in r²SCAN, 450 eV in PBEsol and 450 eV in RPBE. The search for lower electronic states was on for these energies.", "search": "Potentials only proposed the structures. 1,535 trials, many with annealing, varied the grains' slide and the boundary's number of atoms, in one coincidence cell alone. Most ran on the learned potential NEP89, and the learned potential PET-MAD ranked the best. The first two searches, which were independent, ended on the same energy. r²SCAN relaxed 3 candidates, and this is the lowest that ended soundly, or the simplest within 0.003 J/m² plus 0.7% of it. The cut is the weakest that the potential found among 115 flat and wavy ones, with the two weakest compared in r²SCAN.", "lab_check": "This sort missed its lab check, of clean boundaries in metals. The median of three of our higher-energy boundaries stood for a polycrystal. The energies were measured hot, and ours are at 0 K. Works of separation are unchecked.", "our_tests": "These are of samples from all our crystals. Of 62 boundaries searched again, about three times as long and from other seeds, 4 fell by 3 to 5% in energy and no other by over 1%. In 30, grains 1.7 times as thick changed the energy by 1.3% on average (at most 6.5%), and the excess volume by 0.03 Å (10% of its mean). Relaxing 13 again, with no symmetry and the program's own tolerances and test for saddles, left 12 within 0.5%, while one grain of the other transformed. On six, VASP's r²SCAN was within 3% of our DFT code's in the work of separation, and in the energy within 4%, or 0.003 J/m² for a twin of 0.02.", "geometry": {"relation": "The upper grain is the lower one turned by 180° about the boundary's normal.", "disorientation_deg": 70, "lower_grain's_directions": {"x": "[1-100]", "y": "[33-6-4]"}, "r²SCAN_lattice_constants_A": [2.704, 2.704, 4.262], "in_series": ["symmetric tilt about [1-100], at 70° (the tilt angle, which is 0° on (0001))"]}, "boundary_energy_J_m2": {"r²SCAN": 2.212, "PBEsol": 2.36, "RPBE": 2.018}, "work_of_separation_J_m2": {"r²SCAN": 4.74, "PBEsol": 5.11, "RPBE": 3.95}, "agreement": "The methods agree on the sign of the boundary's energy, and span 15% of r²SCAN's value. The methods agree on the sign of the work of separation, and span 24% of r²SCAN's value.", "r²SCAN_plain_faces": {"about": "r²SCAN relaxed the perfect crystal's slab, 14 Å thick or more and in its smallest repeat, at the flat cut on this plane that the potential found weakest. Where the grains' planes differ, it's the mean of their two slabs. The work to those faces is the work of that cleaving less the boundary's energy.", "work_of_cleaving_the_perfect_crystal_J_m2": 6.97, "work_of_separation_to_those_faces_J_m2": 4.76}, "r²SCAN_form": {"about": "A bond joins atoms within 3.24 Å. An atom is disturbed if its nearest shells, of twelve or more atoms, lie, as a root mean square, over a tenth of the shortest bond from their places in either grain. A hole's radius is the distance from its middle to the nearest nucleus. Counts are for one boundary.", "excess_volume_A3_per_A2": 0.31, "repeat_in_coincidence_cells": 1, "repeat's_area_A2": 69.6, "the_boundary's_plane_is": "no mirror or glide plane", "disturbed_atoms_per_nm2": 33.1, "net_bonds_missing_per_nm2": 15.8, "bonds_cut_in_separation_per_nm2": 51.7, "shortest_distances_A": {"bicrystal": {"Ru–Ru": 2.28}, "bulk": {"Ru–Ru": 2.64}}, "roomiest_hole's_radius_A": {"bicrystal": 2.23, "bulk": 1.89}}, "r²SCAN_sites": {"about": "The 12 most disturbed of the boundary's unlike sites, and then the bulk's.", "columns": ["element", "height_over_the_boundary_A", "in_each_repeat", "bonds", "shortest_bond_A", "mean_bond_A", "voronoi_volume_A3", "bader_charge_e"], "rows": [["Ru", 0.21, 1, 12, 2.72, 2.79, 15.9, -0.03], ["Ru", 0.15, 1, 9, 2.4, 2.56, 13.4, -0.02], ["Ru", 0.21, 1, 12, 2.65, 2.74, 14.9, -0.04], ["Ru", 0.19, 1, 14, 2.57, 2.87, 15.9, -0.01], ["Ru", 1.38, 1, 10, 2.35, 2.63, 14.1, 0.0], ["Ru", -0.96, 1, 10, 2.35, 2.63, 14.1, 0.0], ["Ru", -0.93, 1, 10, 2.28, 2.6, 13.4, -0.01], ["Ru", 0.21, 1, 10, 2.55, 2.6, 13.6, -0.03], ["Ru", 1.35, 1, 10, 2.28, 2.6, 13.5, 0.01], ["Ru", -1.07, 1, 11, 2.54, 2.74, 15.1, -0.01], ["Ru", 1.46, 1, 11, 2.52, 2.67, 14.0, -0.03], ["Ru", -1.05, 1, 11, 2.52, 2.66, 13.9, -0.03], ["Ru", "bulk", null, 12, 2.64, 2.67, 13.5, 0.0]]}, "r²SCAN_other_forms": [{"repeat_in_coincidence_cells": 1, "boundary_energy_J_m2": 2.219, "excess_volume_A3_per_A2": 0.3}, {"repeat_in_coincidence_cells": 1, "boundary_energy_J_m2": 2.288, "excess_volume_A3_per_A2": 0.33}], "r²SCAN_structure": {"about": "The relaxed bicrystal, in Cartesian Å. One boundary lies at z = 12.34, and the other at about 0.", "cell": [[4.684, 0.0, 0.0], [-2.342, 14.857, 0.0], [0.0, 0.0, 24.673]], "atoms": ["Ru 2.78 3.74 0.15", "Ru 0.32 5.02 0.19", "Ru 1.96 8.33 0.21", "Ru 0.40 11.74 0.21", "Ru 4.31 0.26 0.21", "Ru 1.96 1.27 0.62", "Ru -1.93 12.76 1.35", "Ru -0.39 9.35 1.38", "Ru 2.72 5.91 1.46", "Ru -0.29 2.45 1.61", "Ru 0.38 13.85 1.82", "Ru 1.93 10.39 1.97", "Ru 0.41 6.99 2.10", "Ru 1.91 3.59 2.44", "Ru 0.43 0.16 2.63", "Ru -0.33 11.53 2.82", "Ru 2.71 8.13 2.94", "Ru -0.37 4.70 3.11", "Ru 2.75 1.27 3.32", "Ru 1.91 12.68 3.69", "Ru 0.43 9.22 3.81", "Ru 1.92 5.81 3.93", "Ru 0.39 2.38 4.14", "Ru -0.38 13.79 4.36", "Ru 2.73 10.34 4.54", "Ru -0.39 6.91 4.68", "Ru 2.75 3.48 4.90", "Ru 4.29 0.03 5.15", "Ru 0.39 11.44 5.36", "Ru 1.97 8.02 5.52", "Ru 0.38 4.59 5.67", "Ru 1.96 1.15 5.87", "Ru -1.94 12.56 6.11", "Ru -0.40 9.11 6.30", "Ru 2.74 5.70 6.45", "Ru 4.29 2.25 6.65", "Ru 0.39 13.66 6.92", "Ru 1.97 10.22 7.08", "Ru 0.38 6.78 7.23", "Ru 1.97 3.37 7.40", "Ru -1.92 14.77 7.64", "Ru -0.41 11.32 7.85", "Ru 2.73 7.91 8.07", "Ru -0.38 4.46 8.22", "Ru 2.73 1.01 8.43", "Ru 1.97 12.45 8.64", "Ru 0.41 8.99 8.81", "Ru 1.92 5.59 8.95", "Ru 0.46 2.14 9.08", "Ru -0.39 13.53 9.47", "Ru 2.71 10.12 9.66", "Ru -0.36 6.69 9.80", "Ru 2.68 3.29 9.94", "Ru 1.95 14.69 10.10", "Ru 0.43 11.16 10.25", "Ru 1.92 7.82 10.66", "Ru 0.42 4.44 10.79", "Ru 2.02 0.92 11.00", "Ru 2.43 12.40 11.26", "Ru -0.41 8.83 11.29", "Ru 2.74 5.47 11.37", "Ru 4.31 2.07 11.40", "Ru -0.43 11.12 12.48", "Ru 2.02 9.83 12.53", "Ru 0.39 6.53 12.54", "Ru 1.94 3.12 12.55", "Ru -1.97 14.60 12.55", "Ru 0.38 13.59 12.95", "Ru 4.28 2.09 13.69", "Ru 2.73 5.50 13.72", "Ru -0.38 8.94 13.80", "Ru 2.63 12.41 13.94", "Ru 1.96 1.01 14.15", "Ru 0.41 4.46 14.31", "Ru 1.93 7.87 14.44", "Ru 0.43 11.27 14.77", "Ru 1.91 14.70 14.97", "Ru 2.67 3.33 15.15", "Ru -0.37 6.73 15.28", "Ru 2.71 10.15 15.45", "Ru -0.41 13.59 15.66", "Ru 0.43 2.17 16.02", "Ru 1.91 5.64 16.14", "Ru 0.42 9.04 16.27", "Ru 1.95 12.48 16.47", "Ru 2.72 1.07 16.70", "Ru -0.39 4.52 16.87", "Ru 2.73 7.95 17.02", "Ru -0.41 11.38 17.23", "Ru -1.94 14.82 17.48", "Ru 1.96 3.42 17.69", "Ru 0.37 6.84 17.85", "Ru 1.96 10.27 18.01", "Ru 0.38 13.71 18.21", "Ru 4.28 2.30 18.45", "Ru 2.74 5.75 18.63", "Ru -0.40 9.16 18.78", "Ru -1.95 12.61 18.99", "Ru 1.95 1.20 19.25", "Ru 0.38 4.63 19.42", "Ru 1.97 8.07 19.57", "Ru 0.37 11.48 19.74", "Ru 4.26 0.08 19.97", "Ru 2.75 3.54 20.19", "Ru -0.39 6.95 20.40", "Ru 2.73 10.39 20.56", "Ru -0.39 13.85 20.77", "Ru 0.38 2.41 20.98", "Ru 1.93 5.87 21.15", "Ru 0.42 9.27 21.28", "Ru 1.89 12.72 21.41", "Ru 2.73 1.32 21.81", "Ru -0.37 4.73 21.99", "Ru 2.70 8.17 22.14", "Ru -0.34 11.57 22.28", "Ru 0.39 0.17 22.44", "Ru 1.91 3.70 22.58", "Ru 0.42 7.03 22.99", "Ru 1.92 10.42 23.13", "Ru 0.32 13.93 23.33", "Ru -0.08 2.46 23.60", "Ru 2.75 6.03 23.62", "Ru -0.40 9.39 23.71", "Ru -1.96 12.78 23.74"]}, "notes_on_the_results": {"doubts": ["In r²SCAN the cleaved cell is spin-polarised."]}, "run_times": ["search for the boundary's low forms, on the learned potential NEP89 (in LAMMPS) and the learned potential PET-MAD, 2 runs: 509 to 520 s each on 16 vCPUs (AMD EPYC, Intel Xeon).", "r²SCAN relaxation of the bulk, in our DFT code (2 atoms): 21 s on 16 vCPUs (AMD EPYC).", "r²SCAN relaxation of one form of the boundary, with single points of it and of the perfect crystal, in our DFT code, 3 runs (122 to 124 atoms): 740 to 1,283 s each on 16 vCPUs (AMD EPYC).", "r²SCAN single points of the bicrystal and the perfect crystal, in our DFT code (124 atoms): 1,729 s on 32 vCPUs (AMD EPYC).", "search for the weakest cut, on the learned potential PET-MAD (124 atoms): 100 s on 16 vCPUs (AMD EPYC).", "r²SCAN relaxation and single point of the cleaved cell, in our DFT code, 2 runs (74 to 124 atoms): 241 to 703 s each on one H100.", "r²SCAN relaxation and single point of the cleaved cell, in our DFT code (124 atoms): 11,703 s on 32 vCPUs (AMD EPYC).", "PBEsol relaxation of the bulk, in our DFT code (2 atoms): 17 s on 16 vCPUs (AMD EPYC).", "PBEsol single points of the bicrystal and the perfect crystal, in our DFT code, in which at least one calculation stopped for want of memory: 3,309 s on 16 vCPUs (Intel Xeon).", "PBEsol single points of the bicrystal and the perfect crystal, in our DFT code (124 atoms): 40 s on one H100.", "PBEsol single point of the cleaved cell, in our DFT code (124 atoms): 613 s on 32 vCPUs (AMD EPYC).", "RPBE relaxation of the bulk, in our DFT code (2 atoms): 17 s on 16 vCPUs (AMD EPYC).", "RPBE single points of the bicrystal and the perfect crystal, in our DFT code (124 atoms): 2,079 s on 16 vCPUs (Intel Xeon).", "RPBE single point of the cleaved cell, in our DFT code (124 atoms): 1,245 s on 32 vCPUs (Intel Xeon).", "r²SCAN single points of the bicrystal and the perfect crystal, in our DFT code, 2 runs (122 to 124 atoms): 69 to 79 s each on one H100.", "search for the perfect crystal's weakest flat cut, on the learned potential PET-MAD (74 atoms): 44 s on 8 vCPUs (AMD EPYC)."]}